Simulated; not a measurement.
{"series": "Hf0.5Zr0.5O2 with 1 Zn on cation sites and 1 anion vacancy, in a cell of 32 formula units, as a (001) film", "what_changes": "the strain", "about": "These values are gathered from the members' own records, and the series may have further members that aren't given here. A pair of members is compared in the methods that have both. The methods disagree on it if two put it in opposite orders, each by more than any stated margin, and it's otherwise too close to tell if one is within that margin. Signs are counted likewise. A percentage is null where the mean size is within the margin. Agreement between methods doesn't show that they're right.", "quantities": [{"quantity": "the monoclinic (P2₁/c) phase's energy over that of the polar phase in the film's named orientation, in meV per formula unit", "methods_and_checks": ["DFT, from structures that the learned potential PET-MAD proposed. Each semilocal functional has its own relaxations, and any other method is a single point on those of r²SCAN+rVV10. A film is a bulk cell, strained from its own composition's stress-free polar phase. This phase takes its lowest orientation on that plane in r²SCAN+rVV10, while the polar one that it's set against isn't turned. The other methods mostly keep that orientation, which needn't be their lowest. The nearest checks against measurements follow, for r²SCAN+rVV10. The tetragonal phase's energy over the monoclinic's at 0 K, against the heats of that change in hot HfO2 and ZrO2: 28% too high on 2 values (mark 30%); the change is 98% off. This missed our marks. Whether the dopants with which one lab found a high remanent polarisation (Y, La, Sr, Ba, Nd, Sm and Er) favour polar over monoclinic HfO2, at 6.25%, more than those with a low one (Al, Ga, In, Mg, Co and Ni): 42 of 42 pairs go the right way. This met our marks. The order within either group wasn't tested. Which way HfO2's phases move with more Y, Sr, Ba, Mg or Ce, against experiment: 5 of 6 go the right way. This met our marks. The wrong one is Mg's."], "members": [{"member": "-2%", "r²SCAN+rVV10": -27.5, "r²SCAN": -42.6, "PBEsol": -42.6, "LDA": -30.0, "HSE06": -50.3}, {"member": "0%", "r²SCAN+rVV10": -32.4, "r²SCAN": -45.7, "PBEsol": -48.1, "LDA": -37.1, "HSE06": -54.5}, {"member": "2%", "r²SCAN+rVV10": -69.3, "r²SCAN": -84.9, "PBEsol": -84.7, "LDA": -74.2, "HSE06": -94.4}], "agreement": {"margin": 2.0, "all methods": {"on_each_member's_sign": {"agree": 3, "disagree": 0}, "on_each_pair's_order": {"agree": 3, "disagree": 0}}, "r²SCAN against r²SCAN+rVV10": {"on_each_member's_sign": {"agree": 3, "disagree": 0}, "on_each_pair's_order": {"agree": 3, "disagree": 0}, "mean_difference": -14.7, "mean_absolute_difference_as_percent_of_the_mean_size": 34.1, "mean_absolute_difference_in_changes_between_members_as_percent_of_their_mean_size": 5.5}, "PBEsol against r²SCAN+rVV10": {"on_each_member's_sign": {"agree": 3, "disagree": 0}, "on_each_pair's_order": {"agree": 3, "disagree": 0}, "mean_difference": -15.4, "mean_absolute_difference_as_percent_of_the_mean_size": 35.8, "mean_absolute_difference_in_changes_between_members_as_percent_of_their_mean_size": 1.4}, "LDA against r²SCAN+rVV10": {"on_each_member's_sign": {"agree": 3, "disagree": 0}, "on_each_pair's_order": {"agree": 3, "disagree": 0}, "mean_difference": -4.03, "mean_absolute_difference_as_percent_of_the_mean_size": 9.4, "mean_absolute_difference_in_changes_between_members_as_percent_of_their_mean_size": 5.7}, "HSE06 against r²SCAN+rVV10": {"on_each_member's_sign": {"agree": 3, "disagree": 0}, "on_each_pair's_order": {"agree": 3, "disagree": 0}, "mean_difference": -23.3, "mean_absolute_difference_as_percent_of_the_mean_size": 54.2, "mean_absolute_difference_in_changes_between_members_as_percent_of_their_mean_size": 7.2}}}, {"quantity": "the tetragonal (P4₂/nmc) phase's energy over that of the polar phase in the film's named orientation, in meV per formula unit", "methods_and_checks": ["DFT, from structures that the learned potential PET-MAD proposed. Each semilocal functional has its own relaxations, and any other method is a single point on those of r²SCAN+rVV10. A film is a bulk cell, strained from its own composition's stress-free polar phase. This phase takes its lowest orientation on that plane in r²SCAN+rVV10, while the polar one that it's set against isn't turned. The other methods mostly keep that orientation, which needn't be their lowest. The nearest checks against measurements follow, for r²SCAN+rVV10. The tetragonal phase's energy over the monoclinic's at 0 K, against the heats of that change in hot HfO2 and ZrO2: 28% too high on 2 values (mark 30%); the change is 98% off. This missed our marks. Whether the dopants with which one lab found a high remanent polarisation (Y, La, Sr, Ba, Nd, Sm and Er) favour polar over monoclinic HfO2, at 6.25%, more than those with a low one (Al, Ga, In, Mg, Co and Ni): 42 of 42 pairs go the right way. This met our marks. The order within either group wasn't tested. Which way HfO2's phases move with more Y, Sr, Ba, Mg or Ce, against experiment: 5 of 6 go the right way. This met our marks. The wrong one is Mg's."], "members": [{"member": "-2%", "note": "Its own record lists a doubt. Of the Hf and Zr that could have eight bonds in the tetragonal cell, fewer keep them in r²SCAN (37%) than in r²SCAN+rVV10 (96%). So that cell has distorted there, and part of the difference between the functionals is one of structure.", "r²SCAN+rVV10": 27.2, "PBEsol": 24.6, "LDA": 11.0, "HSE06": 23.9}, {"member": "0%", "note": "Its own record lists a doubt. Of the Hf and Zr that could have eight bonds in the tetragonal cell, fewer keep them in r²SCAN (63%) than in r²SCAN+rVV10 (92%). So that cell has distorted there, and part of the difference between the functionals is one of structure.", "r²SCAN+rVV10": 38.8, "PBEsol": 36.9, "LDA": 29.3, "HSE06": 38.6}, {"member": "2%", "note": "Its own record lists a doubt. The cell that is listed as tetragonal is so only on average. It has distorted with the cell's own period, and only 52% of the Hf and Zr that could have eight bonds keep them. An undistorted tetragonal phase would lie higher.", "r²SCAN+rVV10": 36.7, "r²SCAN": 24.9, "PBEsol": 26.4, "LDA": 35.8, "HSE06": 35.1}]}, {"quantity": "the best-oriented polar phase's energy over that of the polar phase in the film's named orientation, in meV per formula unit", "methods_and_checks": ["DFT, from structures that the learned potential PET-MAD proposed. Each semilocal functional has its own relaxations, and any other method is a single point on those of r²SCAN+rVV10. A film is a bulk cell, strained from its own composition's stress-free polar phase. This phase takes its lowest orientation on that plane in r²SCAN+rVV10, while the polar one that it's set against isn't turned. The other methods mostly keep that orientation, which needn't be their lowest. The nearest checks against measurements follow, for r²SCAN+rVV10. The tetragonal phase's energy over the monoclinic's at 0 K, against the heats of that change in hot HfO2 and ZrO2: 28% too high on 2 values (mark 30%); the change is 98% off. This missed our marks. Whether the dopants with which one lab found a high remanent polarisation (Y, La, Sr, Ba, Nd, Sm and Er) favour polar over monoclinic HfO2, at 6.25%, more than those with a low one (Al, Ga, In, Mg, Co and Ni): 42 of 42 pairs go the right way. This met our marks. The order within either group wasn't tested. Which way HfO2's phases move with more Y, Sr, Ba, Mg or Ce, against experiment: 5 of 6 go the right way. This met our marks. The wrong one is Mg's."], "members": [{"member": "-2%", "r²SCAN+rVV10": -24.7, "r²SCAN": -23.2, "PBEsol": -23.4, "LDA": -25.1, "HSE06": -28.3}, {"member": "0%", "r²SCAN+rVV10": 0.0, "r²SCAN": 0.0, "PBEsol": 0.0, "LDA": 0.0, "HSE06": 0.0}, {"member": "2%", "r²SCAN+rVV10": -14.7, "r²SCAN": -14.4, "PBEsol": -13.5, "LDA": -13.5, "HSE06": -13.3}], "agreement": {"margin": 2.0, "all methods": {"on_each_member's_sign": {"agree": 2, "disagree": 0, "too_close_to_tell": 1}, "on_each_pair's_order": {"agree": 3, "disagree": 0}}, "r²SCAN against r²SCAN+rVV10": {"on_each_member's_sign": {"agree": 2, "disagree": 0, "too_close_to_tell": 1}, "on_each_pair's_order": {"agree": 3, "disagree": 0}, "mean_difference": 0.6, "mean_absolute_difference_as_percent_of_the_mean_size": 4.6, "mean_absolute_difference_in_changes_between_members_as_percent_of_their_mean_size": 6.1}, "PBEsol against r²SCAN+rVV10": {"on_each_member's_sign": {"agree": 2, "disagree": 0, "too_close_to_tell": 1}, "on_each_pair's_order": {"agree": 3, "disagree": 0}, "mean_difference": 0.833, "mean_absolute_difference_as_percent_of_the_mean_size": 6.3, "mean_absolute_difference_in_changes_between_members_as_percent_of_their_mean_size": 5.3}, "LDA against r²SCAN+rVV10": {"on_each_member's_sign": {"agree": 2, "disagree": 0, "too_close_to_tell": 1}, "on_each_pair's_order": {"agree": 3, "disagree": 0}, "mean_difference": 0.267, "mean_absolute_difference_as_percent_of_the_mean_size": 4.1, "mean_absolute_difference_in_changes_between_members_as_percent_of_their_mean_size": 6.5}, "HSE06 against r²SCAN+rVV10": {"on_each_member's_sign": {"agree": 2, "disagree": 0, "too_close_to_tell": 1}, "on_each_pair's_order": {"agree": 3, "disagree": 0}, "mean_difference": -0.733, "mean_absolute_difference_as_percent_of_the_mean_size": 12.7, "mean_absolute_difference_in_changes_between_members_as_percent_of_their_mean_size": 20.2}}}, {"quantity": "the polar phase's gap, in eV", "methods_and_checks": ["DFT, from structures that the learned potential PET-MAD proposed. Each semilocal functional has its own relaxations, and any other method is a single point on those of r²SCAN+rVV10. A film is a bulk cell, strained from its own composition's stress-free polar phase. The gap counts a defect's level. The nearest checks against measurements follow. The HSE06 gap, against a film of Hf0.5Zr0.5O2: 6% too high on 1 value (mark 10%). This met our marks."], "members": [{"member": "-2%", "r²SCAN+rVV10": 4.02, "r²SCAN": 4.09, "PBEsol": 3.6, "LDA": 3.58, "HSE06": 5.2}, {"member": "0%", "r²SCAN+rVV10": 3.95, "r²SCAN": 4.02, "PBEsol": 3.55, "LDA": 3.52, "HSE06": 5.14}, {"member": "2%", "r²SCAN+rVV10": 3.87, "r²SCAN": 3.96, "PBEsol": 3.5, "LDA": 3.44, "HSE06": 5.08}], "agreement": {"margin": 0.03, "all methods": {"on_each_member's_sign": {"agree": 3, "disagree": 0}, "on_each_pair's_order": {"agree": 3, "disagree": 0}}, "r²SCAN against r²SCAN+rVV10": {"on_each_member's_sign": {"agree": 3, "disagree": 0}, "on_each_pair's_order": {"agree": 3, "disagree": 0}, "mean_difference": 0.0767, "mean_absolute_difference_as_percent_of_the_mean_size": 1.9, "mean_absolute_difference_in_changes_between_members_as_percent_of_their_mean_size": 13.3}, "PBEsol against r²SCAN+rVV10": {"on_each_member's_sign": {"agree": 3, "disagree": 0}, "on_each_pair's_order": {"agree": 3, "disagree": 0}, "mean_difference": -0.397, "mean_absolute_difference_as_percent_of_the_mean_size": 10.1, "mean_absolute_difference_in_changes_between_members_as_percent_of_their_mean_size": 33.3}, "LDA against r²SCAN+rVV10": {"on_each_member's_sign": {"agree": 3, "disagree": 0}, "on_each_pair's_order": {"agree": 3, "disagree": 0}, "mean_difference": -0.433, "mean_absolute_difference_as_percent_of_the_mean_size": 11.0, "mean_absolute_difference_in_changes_between_members_as_percent_of_their_mean_size": 6.7}, "HSE06 against r²SCAN+rVV10": {"on_each_member's_sign": {"agree": 3, "disagree": 0}, "on_each_pair's_order": {"agree": 3, "disagree": 0}, "mean_difference": 1.19, "mean_absolute_difference_as_percent_of_the_mean_size": 30.2, "mean_absolute_difference_in_changes_between_members_as_percent_of_their_mean_size": 20.0}}}, {"quantity": "the barrier to uniform reversal by the tetragonal structure, in meV per formula unit", "methods_and_checks": ["DFT, from structures that the learned potential PET-MAD proposed. Each semilocal functional has its own relaxations, and any other method is a single point on those of r²SCAN+rVV10. A film is a bulk cell, strained from its own composition's stress-free polar phase. A barrier is its top over the starting state, so it leaves out the larger climb from any lower structure on the way. Barriers have no measured values. The nearest checks against measurements follow, for r²SCAN+rVV10. The steepest slope of a uniform reversal's energy against its polarisation, on the route where it's least, against the coercive fields along c of (111) HfO2 films with Ce, Y or Zr: 7.7 times as large on 5 values (mark 50%). This missed our marks. Films switch by nuclei and moving walls."], "members": [{"member": "-2%", "r²SCAN+rVV10": 51.3, "r²SCAN": 51.7, "PBEsol": 47.2, "LDA": 42.2, "HSE06": 46.7}, {"member": "0%", "r²SCAN+rVV10": 48.6, "r²SCAN": 46.6, "PBEsol": 46.3, "LDA": 43.7, "HSE06": 45.6}, {"member": "2%", "note": "Its own record lists a doubt. In r²SCAN the band by the tetragonal structure doubles back, so its top (38.7 meV per formula unit) isn't counted as this route's barrier. In PBEsol the band by the tetragonal structure falls into another phase, and has its top between two forms of that, so its top (41.1 meV per formula unit) isn't counted as this route's barrier. In LDA the band by the tetragonal structure falls into another phase, and has its top between two forms of that, so its top (44.4 meV per formula unit) isn't counted as this route's barrier. In r²SCAN+rVV10 the band by the tetragonal structure turns sharply at its highest image, which thus wasn't climbing when the band ended. So that barrier is only that image's height, and may be no saddle's.", "r²SCAN+rVV10": 44.8, "HSE06": 45.5}], "agreement": {"margin": 2.0, "all methods": {"on_each_member's_sign": {"agree": 3, "disagree": 0}, "on_each_pair's_order": {"agree": 0, "disagree": 0, "too_close_to_tell": 3}}, "HSE06 against r²SCAN+rVV10": {"on_each_member's_sign": {"agree": 3, "disagree": 0}, "on_each_pair's_order": {"agree": 0, "disagree": 0, "too_close_to_tell": 3}, "mean_difference": -2.3, "mean_absolute_difference_as_percent_of_the_mean_size": 5.7, "mean_absolute_difference_in_changes_between_members_as_percent_of_their_mean_size": 81.5}, "r²SCAN against r²SCAN+rVV10": {"on_each_member's_sign": {"agree": 2, "disagree": 0}, "on_each_pair's_order": {"agree": 1, "disagree": 0}, "mean_difference": -0.8, "mean_absolute_difference_as_percent_of_the_mean_size": 2.4, "mean_absolute_difference_in_changes_between_members_as_percent_of_their_mean_size": 88.9}, "PBEsol against r²SCAN+rVV10": {"on_each_member's_sign": {"agree": 2, "disagree": 0}, "on_each_pair's_order": {"agree": 0, "disagree": 0, "too_close_to_tell": 1}, "mean_difference": -3.2, "mean_absolute_difference_as_percent_of_the_mean_size": 6.4, "mean_absolute_difference_in_changes_between_members_as_percent_of_their_mean_size": 66.7}, "LDA against r²SCAN+rVV10": {"on_each_member's_sign": {"agree": 2, "disagree": 0}, "on_each_pair's_order": {"agree": 0, "disagree": 0, "too_close_to_tell": 1}, "mean_difference": -7.0, "mean_absolute_difference_as_percent_of_the_mean_size": 14.0, "mean_absolute_difference_in_changes_between_members_as_percent_of_their_mean_size": 155.6}}}, {"quantity": "the barrier to uniform reversal across the cation planes, in meV per formula unit", "methods_and_checks": ["DFT, from structures that the learned potential PET-MAD proposed. Each semilocal functional has its own relaxations, and any other method is a single point on those of r²SCAN+rVV10. A film is a bulk cell, strained from its own composition's stress-free polar phase. A barrier is its top over the starting state, so it leaves out the larger climb from any lower structure on the way. Barriers have no measured values. The nearest checks against measurements follow, for r²SCAN+rVV10. The steepest slope of a uniform reversal's energy against its polarisation, on the route where it's least, against the coercive fields along c of (111) HfO2 films with Ce, Y or Zr: 7.7 times as large on 5 values (mark 50%). This missed our marks. Films switch by nuclei and moving walls."], "members": [{"member": "-2%", "note": "Its own record lists a doubt. In LDA the band across the cation planes settled on another way than in r²SCAN+rVV10, so its top (123.9 meV per formula unit) isn't counted as this route's barrier.", "r²SCAN+rVV10": 126.7, "r²SCAN": 136.4, "PBEsol": 124.7, "HSE06": 147.4}, {"member": "0%", "r²SCAN+rVV10": 143.5, "r²SCAN": 155.4, "PBEsol": 145.7, "LDA": 143.2, "HSE06": 172.0}, {"member": "2%", "r²SCAN+rVV10": 149.2, "r²SCAN": 167.4, "PBEsol": 150.2, "LDA": 139.0, "HSE06": 185.0}], "agreement": {"margin": 2.0, "all methods": {"on_each_member's_sign": {"agree": 3, "disagree": 0}, "on_each_pair's_order": {"agree": 2, "disagree": 1}}, "r²SCAN against r²SCAN+rVV10": {"on_each_member's_sign": {"agree": 3, "disagree": 0}, "on_each_pair's_order": {"agree": 3, "disagree": 0}, "mean_difference": 13.3, "mean_absolute_difference_as_percent_of_the_mean_size": 9.5, "mean_absolute_difference_in_changes_between_members_as_percent_of_their_mean_size": 37.8}, "PBEsol against r²SCAN+rVV10": {"on_each_member's_sign": {"agree": 3, "disagree": 0}, "on_each_pair's_order": {"agree": 3, "disagree": 0}, "mean_difference": 0.4, "mean_absolute_difference_as_percent_of_the_mean_size": 1.2, "mean_absolute_difference_in_changes_between_members_as_percent_of_their_mean_size": 18.7}, "HSE06 against r²SCAN+rVV10": {"on_each_member's_sign": {"agree": 3, "disagree": 0}, "on_each_pair's_order": {"agree": 3, "disagree": 0}, "mean_difference": 28.3, "mean_absolute_difference_as_percent_of_the_mean_size": 20.3, "mean_absolute_difference_in_changes_between_members_as_percent_of_their_mean_size": 67.1}, "LDA against r²SCAN+rVV10": {"on_each_member's_sign": {"agree": 2, "disagree": 0}, "on_each_pair's_order": {"agree": 0, "disagree": 1}, "mean_difference": -5.25, "mean_absolute_difference_as_percent_of_the_mean_size": 3.6, "mean_absolute_difference_in_changes_between_members_as_percent_of_their_mean_size": 173.7}}}, {"quantity": "the barrier on the lowest free path found, in meV per formula unit", "methods_and_checks": ["DFT, from structures that the learned potential PET-MAD proposed. Each semilocal functional has its own relaxations, and any other method is a single point on those of r²SCAN+rVV10. A film is a bulk cell, strained from its own composition's stress-free polar phase. A barrier is its top over the starting state, so it leaves out the larger climb from any lower structure on the way. On a free path the rows of atoms needn't reverse in step, so its barrier depends on the cell's size. The main method is r²SCAN+rVV10. The other methods have only the saddle that is highest in the main one. Barriers have no measured values. The nearest checks against measurements follow, for r²SCAN+rVV10. The steepest slope of a uniform reversal's energy against its polarisation, on the route where it's least, against the coercive fields along c of (111) HfO2 films with Ce, Y or Zr: 7.7 times as large on 5 values (mark 50%). This missed our marks. Films switch by nuclei and moving walls."], "members": [{"member": "-2%", "note": "Its own record lists a doubt. In PET-MAD the free path passes through a structure 40 meV per formula unit below both polar states. The barrier that is given counts from the start, and the climb out of that structure is larger.", "r²SCAN+rVV10": 28.5, "r²SCAN": 29.2, "PBEsol": 27.3, "LDA": 29.0, "HSE06": 31.9}, {"member": "0%", "note": "Its own record lists a doubt. In PET-MAD the free path passes through a structure 42 meV per formula unit below both polar states. The barrier that is given counts from the start, and the climb out of that structure is larger.", "r²SCAN+rVV10": 34.6, "r²SCAN": 35.2, "PBEsol": 32.1, "LDA": 34.6, "HSE06": 36.8}, {"member": "2%", "note": "Its rows are in step at its top. Its own record lists a doubt. In PET-MAD the free path passes through a structure 72 meV per formula unit below both polar states. The barrier that is given counts from the start, and the climb out of that structure is larger. On the free path HSE06 has only a point at the r²SCAN+rVV10 top, and is much lower there. Its own top may lie elsewhere on that path and be higher.", "r²SCAN+rVV10": 16.8, "r²SCAN": 11.7, "PBEsol": 15.4, "LDA": 22.7, "HSE06": 9.8}], "agreement": {"margin": 2.0, "all methods": {"on_each_member's_sign": {"agree": 3, "disagree": 0}, "on_each_pair's_order": {"agree": 3, "disagree": 0}}, "r²SCAN against r²SCAN+rVV10": {"on_each_member's_sign": {"agree": 3, "disagree": 0}, "on_each_pair's_order": {"agree": 3, "disagree": 0}, "mean_difference": -1.27, "mean_absolute_difference_as_percent_of_the_mean_size": 8.0, "mean_absolute_difference_in_changes_between_members_as_percent_of_their_mean_size": 32.6}, "PBEsol against r²SCAN+rVV10": {"on_each_member's_sign": {"agree": 3, "disagree": 0}, "on_each_pair's_order": {"agree": 3, "disagree": 0}, "mean_difference": -1.7, "mean_absolute_difference_as_percent_of_the_mean_size": 6.4, "mean_absolute_difference_in_changes_between_members_as_percent_of_their_mean_size": 7.3}, "LDA against r²SCAN+rVV10": {"on_each_member's_sign": {"agree": 3, "disagree": 0}, "on_each_pair's_order": {"agree": 3, "disagree": 0}, "mean_difference": 2.13, "mean_absolute_difference_as_percent_of_the_mean_size": 8.0, "mean_absolute_difference_in_changes_between_members_as_percent_of_their_mean_size": 33.1}, "HSE06 against r²SCAN+rVV10": {"on_each_member's_sign": {"agree": 3, "disagree": 0}, "on_each_pair's_order": {"agree": 3, "disagree": 0}, "mean_difference": -0.467, "mean_absolute_difference_as_percent_of_the_mean_size": 15.8, "mean_absolute_difference_in_changes_between_members_as_percent_of_their_mean_size": 58.4}}}, {"quantity": "the polarisation that reverses by the tetragonal structure, in μC/cm²", "methods_and_checks": ["DFT, from structures that the learned potential PET-MAD proposed. Each semilocal functional has its own relaxations, and any other method is a single point on those of r²SCAN+rVV10. A film is a bulk cell, strained from its own composition's stress-free polar phase. The nearest checks against measurements follow, for r²SCAN+rVV10. The polarisation by the tetragonal route, against spontaneous ones inferred from Y-doped HfO2 films: 12% off on 3 values (mark 20%). This met our marks. That polarisation, against √3 times the remanent one of (111) HfO2 films with Ce, Y or Zr: 2.1 times as large on 5 values (mark 20%); the changes are 46% off; 2 of 2 go the right way. This missed our marks. A remanent value counts only the part of a film that is polar and switches."], "members": [{"member": "-2%", "r²SCAN+rVV10": 55.7, "r²SCAN": 54.3, "PBEsol": 56.1, "LDA": 57.0}, {"member": "0%", "r²SCAN+rVV10": 49.5, "r²SCAN": 47.7, "PBEsol": 50.1, "LDA": 52.0}, {"member": "2%", "r²SCAN+rVV10": 42.1, "r²SCAN": 39.4, "PBEsol": 42.9, "LDA": 46.2}], "agreement": {"margin": 0.3, "all methods": {"on_each_member's_sign": {"agree": 3, "disagree": 0}, "on_each_pair's_order": {"agree": 3, "disagree": 0}}, "r²SCAN against r²SCAN+rVV10": {"on_each_member's_sign": {"agree": 3, "disagree": 0}, "on_each_pair's_order": {"agree": 3, "disagree": 0}, "mean_difference": -1.97, "mean_absolute_difference_as_percent_of_the_mean_size": 4.0, "mean_absolute_difference_in_changes_between_members_as_percent_of_their_mean_size": 9.6}, "PBEsol against r²SCAN+rVV10": {"on_each_member's_sign": {"agree": 3, "disagree": 0}, "on_each_pair's_order": {"agree": 3, "disagree": 0}, "mean_difference": 0.6, "mean_absolute_difference_as_percent_of_the_mean_size": 1.2, "mean_absolute_difference_in_changes_between_members_as_percent_of_their_mean_size": 2.9}, "LDA against r²SCAN+rVV10": {"on_each_member's_sign": {"agree": 3, "disagree": 0}, "on_each_pair's_order": {"agree": 3, "disagree": 0}, "mean_difference": 2.63, "mean_absolute_difference_as_percent_of_the_mean_size": 5.4, "mean_absolute_difference_in_changes_between_members_as_percent_of_their_mean_size": 20.6}}}, {"quantity": "the polarisation that reverses across the cation planes, in μC/cm²", "methods_and_checks": ["DFT, from structures that the learned potential PET-MAD proposed. Each semilocal functional has its own relaxations, and any other method is a single point on those of r²SCAN+rVV10. A film is a bulk cell, strained from its own composition's stress-free polar phase. The nearest checks against measurements follow, for r²SCAN+rVV10. The polarisation by the tetragonal route, against spontaneous ones inferred from Y-doped HfO2 films: 12% off on 3 values (mark 20%). This met our marks. That polarisation, against √3 times the remanent one of (111) HfO2 films with Ce, Y or Zr: 2.1 times as large on 5 values (mark 20%); the changes are 46% off; 2 of 2 go the right way. This missed our marks. A remanent value counts only the part of a film that is polar and switches."], "members": [{"member": "-2%", "r²SCAN+rVV10": 64.7, "r²SCAN": 65.6, "PBEsol": 64.8, "LDA": 65.7}, {"member": "0%", "r²SCAN+rVV10": 66.5, "r²SCAN": 67.8, "PBEsol": 66.3, "LDA": 66.3}, {"member": "2%", "r²SCAN+rVV10": 69.7, "r²SCAN": 71.7, "PBEsol": 69.2, "LDA": 67.8}], "agreement": {"margin": 0.3, "all methods": {"on_each_member's_sign": {"agree": 3, "disagree": 0}, "on_each_pair's_order": {"agree": 3, "disagree": 0}}, "r²SCAN against r²SCAN+rVV10": {"on_each_member's_sign": {"agree": 3, "disagree": 0}, "on_each_pair's_order": {"agree": 3, "disagree": 0}, "mean_difference": 1.4, "mean_absolute_difference_as_percent_of_the_mean_size": 2.1, "mean_absolute_difference_in_changes_between_members_as_percent_of_their_mean_size": 22.0}, "PBEsol against r²SCAN+rVV10": {"on_each_member's_sign": {"agree": 3, "disagree": 0}, "on_each_pair's_order": {"agree": 3, "disagree": 0}, "mean_difference": -0.2, "mean_absolute_difference_as_percent_of_the_mean_size": 0.4, "mean_absolute_difference_in_changes_between_members_as_percent_of_their_mean_size": 12.0}, "LDA against r²SCAN+rVV10": {"on_each_member's_sign": {"agree": 3, "disagree": 0}, "on_each_pair's_order": {"agree": 3, "disagree": 0}, "mean_difference": -0.367, "mean_absolute_difference_as_percent_of_the_mean_size": 1.5, "mean_absolute_difference_in_changes_between_members_as_percent_of_their_mean_size": 58.0}}}]}